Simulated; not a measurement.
{"formula": "YMg2Si2", "space_group": "I4/mmm", "property": "optical response and colour of a metal", "method": {"name": "r²SCAN", "program": "dft", "known_error": "In our tests on 21 metals, its reflectance near 633 nm missed the measured one by 4 percentage points in the median, but by 19 to 28 in copper, TiN and AuAl₂, and in an earlier test by 38 in VN."}, "notes": ["The spectrum is that of independent particles, without local fields or spin–orbit coupling. The free electrons' damping isn't calculated, but taken as 0.1 eV. The transitions between bands are smeared by 0.1 eV, and their lifetimes, which would smooth peaks and dips, are left out.", "A reflectance is a flat surface's at normal incidence, and the colour is that of its mirror reflection in daylight. They and ε are means over polarisations. The film is free-standing and has that mean ε, and the sunlight is AM1.5G. The sphere is far smaller than the wavelength, and a value for a range is a mean over photon energy. The dip is the lowest clear local minimum from 390 to 750 nm, and its place is only rough.", "The lowest plasmon is taken as the first energy at which ε₁ rises through zero with an ε₂ under 2, or under 5 if that zero is sharp. The strongest peak of energy loss can lie far higher. Over 8 eV ε₁ often grazes zero, so the plasmon can be many eV wide, and another zero could have counted. Its energy hasn't been tested against measurement."], "values": {"unscreened_plasma_energy_of_free_electrons_eV": 5.01, "least_unscreened_plasma_energy_over_polarisations_eV": 4.3, "polarisation_of_plasmon_and_onset": "along c", "lowest_plasmon_eV": 14.31, "interband_onset_eV": null, "reflectance_percent": {"450 nm": 49, "550 nm": 48, "633 nm": 51, "650 nm": 51}, "permittivity_at_633_nm": {"ε1": 2.0, "ε2": 15}, "dip_in_reflectance": {"wavelength_nm": 410, "reflectance_percent": 42}, "interband_ε2": {"0.5 eV": 52, "0.75 eV": 27, "1 eV": 19, "1.25 eV": 17, "1.5 eV": 14, "2 eV": 15, "3 eV": 11, "5 eV": 9.5}, "colour_CIELAB": {"L*": 76, "a*": 0, "b*": 1, "C*": 1}, "sunlight_absorbed_by_an_opaque_piece_percent": 43, "daylight_through_a_10_nm_film_percent": 29, "width_of_hyperbolic_range_eV": 0.0, "absorption_of_a_small_sphere_in_water_um2_per_um3": {"400 to 700 nm": 18, "700 to 1350 nm": 6.8}, "mean_interband_ε2_from_800_to_2500_nm": 23}, "structure": {"cell": {"a": 4.18, "c": 11.514}, "sites": [["Y", "2a", 0, 0, 0], ["Mg", "4d", 0, 0.5, 0.25], ["Si", "4e", 0, 0, 0.3983]], "relaxed_in": "r²SCAN", "starting_structure": "a calculated one from the Open Quantum Materials Database"}, "ground_state": {"method": "r²SCAN", "program": "dft", "energy_above_hull_meV_per_atom": 93, "magnetic_order": "none"}, "notes_on_the_results": {"notes": ["The free electrons' plasma energy is 5.01 eV (4.3 across c and 6.2 along c). The plasmon is given for light polarised along c, where the crystal conducts best. That polarisation's ε₁ first rises through zero at 2.94 eV, but with an ε₂ of 11 that is too damped to count as a plasmon. The lowest zero that is sharp, or has little loss, is the plasmon at 14.31 eV.", "Up to 8 eV, the mean ε₂ of the transitions between bands has a local peak of 15 at 3.5 eV. For light polarised along c, the ε₂ of the transitions between bands is already over 1 at 0.3 eV, the lowest energy that is looked at, so no onset is given. A clear window, in which it stays under 1 just above the plasmon, is looked for only where the plasmon lies under 5 eV.", "At 633 nm, by axis, ε is 6.2 + 17i across c and −6.6 + 11i along c. Depending on the polarisation, it reflects 46% across c and 59% along c, a contrast of 13 points.", "The absorption of a small sphere of it in water has no strong, clear peak between 0.5 and 5 eV, but rises to 55 μm² per μm³ by 5 eV. The sphere's plasmon needs ε₁ near −3.5 and a small ε₂.", "From 1.29 eV to 2.55 eV, ε₁ is negative for one polarisation and positive for another, and that is the widest of several such stretches. But to count as hyperbolic it has to be larger in size than ε₂ in both, and no such range is 0.05 eV wide. Within that stretch it comes nearest at 1.88 eV, where ε is 6.1 + 15i across c and −7.9 + 11i along c.", "The remaining notes are on the crystal's structure and ground state.", "Another structure of this formula, one built by analogy with a form of CeMg₂Si₂, in space group P4/mmm, lies 29 meV per atom below the crystal."]}, "run_times": {"this_property": ["r²SCAN single point with independent-particle optics (5 atoms, 576 k-points, 56 bands, k·p interpolation between the k-points): 29 s on 4 vCPUs (Intel Xeon)."]}}